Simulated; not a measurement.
{"formula": "LaRh3Sb", "space_group": "Imma", "property": "optical response and colour of a metal", "method": {"name": "r²SCAN", "program": "dft", "known_error": "In our tests on 21 metals, its reflectance near 633 nm missed the measured one by 4 percentage points in the median, but by 19 to 28 in copper, TiN and AuAl₂, and in an earlier test by 38 in VN."}, "notes": ["The spectrum is that of independent particles, without local fields or spin–orbit coupling. The free electrons' damping isn't calculated, but taken as 0.1 eV. The transitions between bands are smeared by 0.1 eV, and their lifetimes, which would smooth peaks and dips, are left out.", "A reflectance is a flat surface's at normal incidence, and the colour is that of its mirror reflection in daylight. They and ε are means over polarisations. The film is free-standing and has that mean ε, and the sunlight is AM1.5G. The sphere is far smaller than the wavelength, and a value for a range is a mean over photon energy.", "r²SCAN misplaces the f levels of La, so the transitions from or to them are unreliable.", "The lowest plasmon is taken as the first energy at which ε₁ rises through zero with an ε₂ under 2, or under 5 if that zero is sharp. The strongest peak of energy loss can lie far higher. Over 8 eV ε₁ often grazes zero, so the plasmon can be many eV wide, and another zero could have counted. Its energy hasn't been tested against measurement."], "values": {"unscreened_plasma_energy_of_free_electrons_eV": 3.56, "least_unscreened_plasma_energy_over_polarisations_eV": 3.28, "polarisation_of_plasmon_and_onset": "along c", "lowest_plasmon_eV": 11.78, "interband_onset_eV": null, "reflectance_percent": {"450 nm": 51, "550 nm": 56, "633 nm": 59, "650 nm": 59}, "permittivity_at_633_nm": {"ε1": -4.0, "ε2": 23}, "interband_ε2": {"0.5 eV": 65, "0.75 eV": 50, "1 eV": 48, "1.25 eV": 32, "1.5 eV": 30, "2 eV": 22, "3 eV": 14, "5 eV": 7.9}, "plasmonic_quality_−ε1/ε2_at_633_nm": 0.17, "colour_CIELAB": {"L*": 79, "a*": 1, "b*": 5, "C*": 5}, "sunlight_absorbed_by_an_opaque_piece_percent": 40, "daylight_through_a_10_nm_film_percent": 23, "width_of_hyperbolic_range_eV": 0.0, "absorption_of_a_small_sphere_in_water_um2_per_um3": {"400 to 700 nm": 16, "700 to 1350 nm": 4.6}, "mean_interband_ε2_from_800_to_2500_nm": 43}, "structure": {"cell": {"a": 5.639, "b": 7.78, "c": 8.854}, "sites": [["La", "4e", 0, 0.25, 0.4879], ["Rh", "4e", 0, 0.25, 0.8006], ["Rh", "8g", 0.25, 0.0481, 0.25], ["Sb", "4a", 0, 0, 0]], "relaxed_in": "r²SCAN", "starting_structure": "a calculated one from the Alexandria database"}, "ground_state": {"method": "r²SCAN", "program": "dft", "energy_above_hull_meV_per_atom": 78, "magnetic_order": "none"}, "notes_on_the_results": {"notes": ["The free electrons' plasma energy is 3.56 eV (3.5 along a, 3.3 along b and 3.9 along c). The plasmon is given for light polarised along c, where the crystal conducts best. That polarisation's ε₁ first rises through zero at 0.68 eV, but with an ε₂ of 59 that is too damped to count as a plasmon. The lowest zero that is sharp, or has little loss, is the plasmon at 11.78 eV.", "For light polarised along c, the ε₂ of the transitions between bands is already over 1 at 0.3 eV, the lowest energy that is looked at, so no onset is given. A clear window, in which it stays under 1 just above the plasmon, is looked for only where the plasmon lies under 5 eV.", "At 633 nm, depending on the polarisation, it reflects 56% along a, 56% along b and 65% along c, a contrast of 9 points.", "The absorption of a small sphere of it in water has no strong, clear peak between 0.5 and 5 eV, but rises to 61 μm² per μm³ by 5 eV. The sphere's plasmon needs ε₁ near −3.5 and a small ε₂.", "From 4.20 eV to 4.92 eV, ε₁ is negative for one polarisation and positive for another, and that is the widest of several such stretches. But to count as hyperbolic it has to be larger in size than ε₂ in both, and no such range is 0.05 eV wide. Within that stretch it comes nearest at 4.28 eV, where ε is 0.11 + 7.7i along a, 0.40 + 8.5i along b and −5.2 + 12i along c."]}, "run_times": {"this_property": ["r²SCAN single point with independent-particle optics (10 atoms, 360 k-points, 189 bands, k·p interpolation between the k-points): 4.2 min on 4 vCPUs (Intel Xeon)."]}}